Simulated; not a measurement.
{"formula": "La2Ni3RhAs4", "space_group": "P-4m2", "property": "magnetic moments under pressure", "method": {"name": "r²SCAN, from cells of slightly less and more volume with the shape and atoms relaxed, at 0 K", "program": "dft", "known_error": "In our tests of r²SCAN on three strongly magnetic metals, the net moment's fall with pressure was within 12% of the measured one in two of them, but three times too small in YFe₂, and in 29 crystals whose d ln m/d ln V was 1 or more, another meta-GGA found no magnetic order in half, and typically differed by a factor of two in the rest."}, "notes": ["The remaining notes are on the crystal's structure and ground state.", "r²SCAN can give a metal moments that are too large, or that the real one lacks, and can choose the wrong order."], "caution": "The crystal's structure or ground state is in some doubt; see the notes after the results.", "structure": {"cell": {"a": 4.26, "c": 9.62}, "sites": [["La", "2g", 0, 0.5, 0.2533], ["Ni", "1a", 0, 0, 0], ["Ni", "2g", 0, 0.5, 0.6123], ["Rh", "1b", 0.5, 0.5, 0], ["As", "1c", 0.5, 0.5, 0.5], ["As", "1d", 0, 0, 0.5], ["As", "2g", 0, 0.5, 0.8621]], "relaxed_in": "r²SCAN", "starting_structure": "a calculated one from the Alexandria database"}, "values": {"log_moment_slope_with_log_volume": 3.11, "hydrostatic_bulk_modulus_GPa": 126}, "ground_state": {"method": "r²SCAN", "program": "dft", "energy_above_hull_meV_per_atom": 20, "magnetic_order": "ferromagnetic", "kind_of_order_is_decided_in_this_method": false}, "notes_on_the_results": {"notes": ["With 2% less and more volume (steps of 0.02 in ln V), and the shape and atoms relaxed, in the same magnetic order, the pressure changes by +2.63 and −2.39 GPa, which is a bulk modulus of 126 GPa. Each 1% of volume changes a by 0.34% and c by 0.32%.", "The integral of the spin density's size, which is 0.14 μB per atom, changes by −7.05% when squeezed and by +5.38% when stretched, so d ln m/d ln V is 3.11. The net moment changes by −0.078 and +0.058 μB per formula unit.", "The remaining notes are on the crystal's structure and ground state.", "The magnetic order is undecided, since the lowest states are too close to rank with confidence."]}, "run_times": {"this_property": ["r²SCAN relaxation in a fixed cell, 5 runs (10 atoms, 512 k-points, spin-polarised): from 21 s (2 steps) to 48 s (3 steps) on 16 vCPUs (AMD EPYC), summing to 3.0 min."]}}